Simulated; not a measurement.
{"formula": "K4Pd(PO4)2", "space_group": "C2/m", "property": "orbital make-up of the electronic states", "method": {"name": "r²SCAN, with Löwdin's projections of the states", "program": "our DFT code", "known_error": "In our tests on 61 crystals, our DFT code and VASP agreed within 0.05 eV on a centre and 1 point on a share nine times in ten, but another choice of orbitals often changes a share by 10 to 60% of itself, and typically moves a centre by 0.1 eV, or by 0.3 for an early metal's d and 0.7 for a metal's p."}, "notes": ["Our DFT code projects the states on free atoms' orbitals, made orthogonal by Löwdin's method, and our own script averages over energy, so counts and shares are approximate.", "A shell's centre is the mean energy of the middle 80% of its filled states, over all its element's atoms, and its marks are the means around their 10% and 90% points. Its count includes its share of the bonds, so a formally empty shell has one too.", "What a shell has below the lowest energy that is counted, as in the 2s bands of N, O and F, is left out, so its count can be short.", "Energies are from the valence-band top, and states are counted down to −12 eV, or −17 for K 3p. A shell may have gaps between its marks, so its centre is a mean and needn't be a level. Weight in a distant band can pull a mark far out, and the centre too.", "The shares of the highest filled and the lowest empty state are means over any states that are degenerate with them. Those within 0.3 eV can differ, since a flatter band nearby can outweigh that state.", "The rest of the states lies in shells that aren't named, such as most elements' outer s, or in no orbital, as between the atoms. Most metals' empty p shells aren't projected on, so their neighbours' counts and shares take in part of that weight.", "The remaining notes are on the crystal's structure and ground state.", "In our tests on compounds of Rh, Ir, Pd, Pt or Au with oxygen or a halogen, the gap in r²SCAN was typically 30 to 50% narrower than HSE06's, which may itself be too wide."], "values": {"filled_shells": {"K 3p": {"electrons_per_atom": 6.0, "centre_eV": -12.11, "lower_mark_eV": -12.3, "upper_mark_eV": -12.0}, "Pd 4d": {"electrons_per_atom": 8.6, "centre_eV": -1.44, "lower_mark_eV": -5.0, "upper_mark_eV": -0.1}, "P 3p": {"electrons_per_atom": 1.1, "centre_eV": -5.27, "lower_mark_eV": -6.2, "upper_mark_eV": -2.8}, "O 2p": {"electrons_per_atom": 5.0, "centre_eV": -3.14, "lower_mark_eV": -6.2, "upper_mark_eV": -1.0}}, "shares_within_0.3_eV_of_the_valence_band_top_percent": {"Pd 4d": 52, "O 2p": 46, "the rest": 1}, "shares_within_0.3_eV_of_the_conduction_band_bottom_percent": {"Pd 4d": 50, "O 2p": 41, "P 3p": 2, "the rest": 7}, "shares_of_the_highest_filled_state_percent": {"Pd 4d": 50, "O 2p": 48, "P 3p": 1, "the rest": 1}, "shares_of_the_lowest_empty_state_percent": {"Pd 4d": 50, "O 2p": 40, "P 3p": 2, "the rest": 8}}, "structure": {"cell": {"a": 9.103, "b": 7.795, "c": 7.144, "beta": 97.87}, "sites": [["K", "4g", 0, 0.2511, 0], ["K", "4i", 0.3342, 0, 0.355], ["Pd", "2c", 0, 0, 0.5], ["P", "4i", 0.2273, 0, 0.7815], ["O", "4i", 0.2156, 0, 0.9917], ["O", "4i", 0.3873, 0, 0.7432], ["O", "8j", 0.1367, 0.1544, 0.6781]], "relaxed_in": "r²SCAN", "starting_structure": "a calculated one from the Open Quantum Materials Database"}, "ground_state": {"method": "r²SCAN", "program": "our DFT code", "energy_above_hull_meV_per_atom": 6, "magnetic_order": "none"}, "notes_on_the_results": {"notes": ["The highest energy at which K 3p holds most of the states is −11.96 eV, and the next band begins 4.00 eV above that.", "The remaining notes are on the crystal's structure and ground state.", "The crystal's relaxation began in space group P-1 with 15 atoms in the primitive cell, and ended within 0.03 Å of the higher symmetry of space group C2/m."]}, "run_times": {"this_property": ["Our DFT code, r²SCAN single point with density of states (15 atoms, 100 k-points, 800-point k-mesh for the density of states): 62 s on 16 vCPUs (Intel Xeon)."]}}